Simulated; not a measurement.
{"property": "XPS core-level shifts at a defect", "host": "zinc-blende ZnSe", "formula": "ZnSe", "space_group": "F-43m", "defect": "Al on a site of Zn next to In on a site of Zn", "symbol": "Al_Zn–In_Zn(0)", "charge": 0, "series": ["Core-level shifts of Al in zinc-blende ZnSe", "Core-level shifts of In in zinc-blende ZnSe", "Core-level shifts of the host's atoms around a guest on a site of Zn next to In on a site of Zn in zinc-blende ZnSe"], "method": "Every value is calculated by DFT, and not measured, in the plane-wave PAW program VASP 6.6.1. The cell has 216 sites, on a lattice from r²SCAN in our DFT code, with one mean-value k-point, a cutoff of 320 eV, a finer grid for the density than usual and the PAW files Al_GW, In_d, Se_GW and Zn. The start is the lowest state of this charge in an earlier search of many sites, shapes and spins, in r²SCAN and HSE06. Its relaxation is in the meta-GGA r²SCAN, as a closed shell. That state's bonds, charges and core levels are used to choose at most three atoms, within 5.5 Å of the defect. On that structure, r²SCAN, the screened hybrid HSE06 and the GGA PBEsol give each one's binding energy as the difference of two total energies (ΔSCF), without and with a whole core hole. Its electron leaves the cell, the valence electrons relax, and the atoms and the other core electrons are held. The hole has no spin, and there is no spin–orbit coupling. Such an energy holds a constant of the PAW file, so only its shift is given, from a reference in the same supercell. Our own code aligns each cell with the perfect one by its far atoms' core levels, and takes out the potential of a charged defect's images, as Kumagai and Oba's point charges (Phys. Rev. B 89, 195205) in the crystal's calculated static permittivity. Bader charges are from critic2, with the smooth valence density summed in the whole density's basins, so they can differ from all-electron ones. The warm-ups start from neutral atoms' density, which in a charged cell draws a harmless warning from VASP's mixer (BRMIX).", "definitions": "A positive shift is to a higher binding energy. It's that between two peaks of one sample, with one Fermi level, in the limit of few defects. A defect that moves the Fermi level also moves all the peaks together, which isn't counted. A charged defect's own potential is counted, with no screening by free carriers or by a nearby defect of the other sign. The initial-state part is from the Kohn–Sham core level in the ground state, and the screening part is the rest, which is negative where the electrons screen the hole better than at the reference. The final state is the one that an SCF with a closed shell reached, and there are no satellites, widths or intensities. Few atoms lie beside a dilute defect, so a shift doesn't show that its peak could be seen. A small v is a vacancy.", "lab_check": "This method missed its lab check, whose mark was a mean miss of 25%. On 36 shifts of a host's atom with one or two known bonds changed, r²SCAN's mean miss was 0.63 eV, or 56% of the measured shifts' mean size (59% in HSE06 and 52% in PBEsol). Of the 34 that were measured at 0.3 eV or more, it gave 33 the right sign and 1 almost no shift, but it gave the smaller shift of Si–H in silicon the wrong sign. All are lines of O, C, Si, Ge or As, so no metal's line was checked, and none was measured at a lone defect in a bulk crystal. They are of the same bond at a surface, at an interface or in a film, where its strain, screening and charge differ. Our shift was too large in 13 of the 14 where our defect was charged (mostly O–H), and too small in 15 of the 22 where it was neutral. On 6 shifts between two forms of a guest, mostly in heavily doped or implanted samples, r²SCAN's mean miss was 2.55 eV (89%), with every sign right. Most of that miss is from two shifts in SiO₂ between forms of opposite charge, which it made about 2.5 times too large.", "known_error": "In our tests in r²SCAN, a cell about twice as large moved 35 shifts at 16 charged defects by a mean 0.02 eV (1.5% of their mean size) and at most 0.08, and 12 shifts at 6 neutral ones by a mean 0.04 eV (6%) and at most 0.15, at a deep defect in silicon. A cutoff of 600 eV with harder PAW files for the light elements moved 20 shifts by a mean 0.01 eV (0.7%). Like atoms' core levels in the perfect cells differ by up to 0.04 eV, and mostly by under 0.01, so a shift of under 0.1 eV means little. Searching 61 defects again, with three times the random moves, found a lower state at 7 of their 183 stable charges (4%).", "notes": ["In our tests on a few gas molecules, the frozen core of this PAW file for Al put two Al 2p shifts a mean 0.15 eV (12%) off all-electron ΔSCF's in PySCF."], "lines": [{"line": "Al 2p", "atom": "Al1", "which": "the defect's own Al", "neighbours_in_r²SCAN": "4 Se at 2.45 to 2.58 Å and 1 In at 2.76 Å", "Bader_charge_in_r²SCAN_e": 2.08, "against": "the line of Al_Zn(+1) in the same crystal", "shift_eV": {"r²SCAN": -0.81, "HSE06": -0.79, "PBEsol": -0.7}, "agreement_between_methods": "The three methods agree on the sign. They span 0.11 eV, or 14% of their mean size.", "parts_in_r²SCAN_eV": {"initial_state": -0.56, "screening": -0.25}, "alignment_and_images_included_in_r²SCAN_eV": -0.21, "reference_sites_in_r²SCAN": [{"neighbours": "4 Se at 2.41 Å", "Bader_charge_e": 2.17}]}, {"line": "In 3d", "atom": "In2", "which": "the defect's own In", "neighbours_in_r²SCAN": "4 Se at 2.67 to 3.35 Å, 1 Al at 2.76 Å and 2 Zn at 3.23 Å", "Bader_charge_in_r²SCAN_e": 0.47, "against": "the line of In_Zn(+1) in the same crystal", "shift_eV": {"r²SCAN": -1.55, "HSE06": -1.57, "PBEsol": -1.43}, "agreement_between_methods": "The three methods agree on the sign. They span 0.14 eV, or 9% of their mean size.", "parts_in_r²SCAN_eV": {"initial_state": -1.47, "screening": -0.08}, "alignment_and_images_included_in_r²SCAN_eV": -0.23, "reference_sites_in_r²SCAN": [{"neighbours": "4 Se at 2.59 Å", "Bader_charge_e": 1.12}]}, {"line": "Se 3d", "atom": "Se4", "which": "the Se whose bonds the defect changes most, or one of several such, which is on or near a site of its own, 2.4 Å from the nearest part of the defect", "neighbours_in_r²SCAN": "2 Zn at 2.42 Å, 1 Al at 2.45 Å and 1 In at 2.83 Å", "Bader_charge_in_r²SCAN_e": -1.07, "against": "the line of Se in the perfect crystal", "shift_eV": {"r²SCAN": -0.52, "HSE06": -0.52, "PBEsol": -0.47}, "agreement_between_methods": "The three methods agree on the sign. They span 0.05 eV, or 10% of their mean size.", "parts_in_r²SCAN_eV": {"initial_state": -0.39, "screening": -0.13}, "alignment_and_images_included_in_r²SCAN_eV": 0.06, "reference_sites_in_r²SCAN": [{"neighbours": "4 Zn at 2.45 Å", "Bader_charge_e": -0.8}]}], "structure_in_r²SCAN": {"shape": "One Al lies 0.34 Å from a 4-fold site of Zn, with 4 Se at 2.45 to 2.58 Å and 1 In at 2.76 Å. One In lies between the sites, with 4 Se at 2.67 to 3.35 Å, 1 Al at 2.76 Å and 2 Zn at 3.23 Å. A 4-fold site of Zn is empty, 3.67 Å from the Al and 1.17 Å from the In. Those two atoms are 2.76 Å apart.", "largest_force_eV_per_Å": 0.02, "triplet_above_the_closed_shell_at_this_structure_and_k_point_eV": 1.38, "nearest_and_most_shifted_atoms": {"columns": "atom, x, y and z (Å from the defect's middle), Bader charge (e), and initial-state shift (eV; Al 2p, In 3d, Se 3d and Zn 2p) from its own site in the perfect crystal, or for one of the defect's own atoms from its reference", "rows": ["Al1 1.502 -0.168 -1.501 +2.08 -0.56", "In2 -0.407 0.404 0.406 +0.47 -1.47", "Se3 -2.353 -1.507 2.353 -0.80 -0.42", "Se4 0.474 -2.134 -0.473 -1.07 -0.39", "Se5 3.185 1.176 -0.308 -1.03 +0.25", "Se6 0.310 1.176 -3.186 -1.03 +0.25", "Se7 3.052 -1.536 -3.051 -0.98 +0.17", "Se8 -2.765 1.332 -0.444 -0.82 -0.17", "Se9 0.443 1.330 2.764 -0.82 -0.17", "Zn10 -1.166 2.644 -1.787 +0.80 +0.07", "Zn11 1.788 2.645 1.169 +0.80 +0.07", "Se12 0.317 3.989 -0.316 -0.81 +0.07", "Zn13 -3.835 -0.289 3.836 +0.80 -0.14", "Zn14 -1.142 -2.985 3.838 +0.80 -0.14", "Zn15 -3.837 -2.986 1.142 +0.80 -0.14", "Zn16 -1.118 -0.276 -4.600 +0.80 +0.11"]}, "references": {"Al_Zn(+1)": "One Al lies on a 4-fold site of Zn, with 4 Se at 2.41 Å.", "In_Zn(+1)": "One In lies on a 4-fold site of Zn, with 4 Se at 2.59 Å."}, "primitive_cell_Å": ["2.8333 -2.8333 0.0000", "-2.8333 0.0000 -2.8333", "2.8333 2.8333 0.0000"], "supercell_matrix": [[-3, 0, 3], [-3, 0, -3], [-3, -6, -3]], "nearest_image_Å": 17}, "run_times": ["r²SCAN relaxation in VASP, with core levels and a triplet's single point, 3 runs (216 atoms): 1,630 to 2,290 s each on 16 vCPUs (AMD EPYC, Intel Xeon).", "r²SCAN relaxation of the perfect cell in VASP, with core levels (216 atoms): 1,270 s on 16 vCPUs (AMD EPYC).", "r²SCAN single point in VASP, and its Bader charges in critic2, 4 runs (216 atoms): 962 to 1,472 s each on 16 vCPUs (AMD EPYC, Intel Xeon).", "r²SCAN single points without a core hole and with each, in VASP, from a semilocal warm-up, 4 runs (216 atoms): 1,395 to 5,826 s each on 16 vCPUs (AMD EPYC, Intel Xeon).", "HSE06 single point without a core hole, in VASP, from a semilocal warm-up, 4 runs (216 atoms): 4,640 to 6,090 s each on 16 vCPUs (AMD EPYC, Intel Xeon).", "HSE06 single point with a core hole, in VASP, from a semilocal warm-up, 6 runs (216 atoms): 4,957 to 6,546 s each on 16 vCPUs (AMD EPYC, Intel Xeon).", "PBEsol single points without a core hole and with each, in VASP, from a semilocal warm-up, 4 runs (216 atoms): 805 to 2,099 s each on 16 vCPUs (AMD EPYC, Intel Xeon).", "PBEsol single point without a core hole, in VASP, from a semilocal warm-up (216 atoms): 450 s on 16 vCPUs (AMD EPYC)."]}